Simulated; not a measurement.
{"material": "amorphous Nb₁O₁.₅₂N₀.₆₅ on Ge", "family": "amorphous insulators on silicon, germanium and other cubic channels", "design": {"channel": "Ge", "host": "Nb", "guest": null, "share": 0.1, "nitrogen": 0.3}, "what": "one periodic stack of amorphous Nb₁O₁.₅₂N₀.₆₅ and Ge(001), with two interfaces", "formula": "Nb40Ge88N30O71", "method": "A stack is periodic, with two abrupt interfaces on Ge(001), and has no native oxide, interlayer, hydrogen or fixed charge. The insulator has just enough extra anions to take the electrons of the faces' cut bonds. The insulator was melted and quenched between the faces by the learned potential PET-MAD, with every mass set to 25 u, under restraints that keep the channel whole, its back bonds free of anions, the anions apart and the film unpolarised. Then r²SCAN relaxed it for up to about eight steps at one k-point, with the channel's inner planes held, and lined up the two sides by the potentials at their atoms. The insulator's edges are medians over 6 cells of the glass alone, which PET-MAD quenched and r²SCAN relaxed. They are from PBE0 with 1/ε∞ of exact exchange, in one snapshot of PET-MAD's zero-point and 300 K vibrations. The channel's edges are HSE06's at r²SCAN's lattice, with the valence edge raised as spin–orbit coupling raises r²SCAN's. The code is our DFT code, but for the channel's lattice and spin–orbit shift and the glass's ε∞, which are VASP's.", "check_against_measurements": {"summary": "This method failed its check, against internal photoemission from one group on 12 channels and photoemission from seven groups on silicon. Between channels, a change in the insulator's conduction edge over the channel's valence edge was 0.68 eV off (root mean square), where 0.5 was allowed and predicting no change gives 0.70. A change of insulator was 0.69 eV off for electrons, against 0.64, and 0.87 for holes, against 0.92. Without silica, both were about twice as far off as predicting no change. Against internal photoemission, the conduction edges of insulators other than silica lay 0.5 eV too low on silicon, on average, and 0.5 eV too high on germanium. Barriers for holes were 0.7 eV too high on average, and Al₂O₃'s and HfO₂'s on silicon 0.9 to 2.3 eV too high. Nine of the alloy channels weren't compared, SiGe among them. The channel's gap, which the barrier for electrons subtracts, is unchecked, as are the density, the permittivity and the bonds.", "properties": {}}, "caveats": ["The potential feels no long-range field, and it sets where the ions near the interface end up, and so the interface's dipole. Melting eight pairs again in r²SCAN moved their mean barriers by up to 0.7 eV, and the standard errors leave that out.", "A stack has a gap if r²SCAN gives it over 0.3 eV at its one k-point. The others are averaged in, and the mean is unsound if they are the majority.", "By our own rule, a cell is partly crystallised if its cations' strongest Bragg peak is over half a perfect crystal's. Glassy ones have 0.15 to 0.4 of it, and some lie between.", "The hybrid's gaps of these glasses can miss those of real films by about 2 eV either way. Silica's is 9.9 eV against a measured 8.9 (Afanas'ev and Stesmans, 2000)."], "this_stack": {"electron_barrier_ev": 0.631, "hole_barrier_ev": 2.355, "r2scan_gap_at_one_k_point_ev": 0.531}, "mean_of_all_stacks": {"electron_barrier_ev": 0.713, "hole_barrier_ev": 2.273, "percent_with_a_gap": 90.0}, "partly_crystallised": false, "strongest_bragg_peak_of_the_cations": 0.214, "mean_atom_of_the_channel_faces": {"bonds_to_insulator_anions": 2.062, "bonds_to_insulator_cations": 0.062, "bonds_along_the_face": 0.0, "share_with_under_four_bonds": 0.0}, "largest_force_left_ev_angstrom": 0.067, "quench_ps": 14.1, "structure_from_learned_potential": {"lattice_angstrom": [[11.361, 0.0, 0.0], [0.0, 11.361, 0.0], [0.0, 0.0, 35.618]], "sites_fractional": [["Ge", 0.9435, 0.9768, 0.4111], ["Ge", 0.277, 0.2688, 0.4023], ["Ge", 0.9856, 0.4856, 0.3979], ["Ge", 0.2902, 0.7757, 0.4036], ["Ge", 0.4924, 0.9784, 0.402], ["Ge", 0.772, 0.2903, 0.3989], ["Ge", 0.4612, 0.4808, 0.3893], ["Ge", 0.7606, 0.7309, 0.3984], ["Ge", 0.1265, 0.3654, 0.3615], ["Ge", 0.3773, 0.1194, 0.3624], ["Ge", 0.1227, 0.8838, 0.369], ["Ge", 0.3589, 0.6311, 0.3545], ["Ge", 0.6207, 0.3749, 0.3573], ["Ge", 0.8691, 0.1276, 0.3624], ["Ge", 0.6252, 0.8631, 0.3606], ["Ge", 0.8817, 0.6187, 0.3546], ["Ge", 0.9995, 0.2445, 0.3208], ["Ge", 0.2449, 0.9997, 0.3225], ["Ge", 0.0076, 0.7568, 0.3213], ["Ge", 0.2391, 0.4955, 0.3185], ["Ge", 0.4985, 0.2437, 0.3198], ["Ge", 0.747, 0.9977, 0.3211], ["Ge", 0.4993, 0.7481, 0.3185], ["Ge", 0.7474, 0.4988, 0.318], ["Ge", 0.125, 0.125, 0.2791], ["Ge", 0.375, 0.375, 0.2791], ["Ge", 0.125, 0.625, 0.2791], ["Ge", 0.375, 0.875, 0.2791], ["Ge", 0.625, 0.125, 0.2791], ["Ge", 0.875, 0.375, 0.2791], ["Ge", 0.625, 0.625, 0.2791], ["Ge", 0.875, 0.875, 0.2791], ["Ge", 0.0, 0.0, 0.2392], ["Ge", 0.25, 0.25, 0.2392], ["Ge", 0.0, 0.5, 0.2392], ["Ge", 0.25, 0.75, 0.2392], ["Ge", 0.5, 0.0, 0.2392], ["Ge", 0.75, 0.25, 0.2392], ["Ge", 0.5, 0.5, 0.2392], ["Ge", 0.75, 0.75, 0.2392], ["Ge", 0.125, 0.375, 0.1994], ["Ge", 0.375, 0.125, 0.1994], ["Ge", 0.125, 0.875, 0.1994], ["Ge", 0.375, 0.625, 0.1994], ["Ge", 0.625, 0.375, 0.1994], ["Ge", 0.875, 0.125, 0.1994], ["Ge", 0.625, 0.875, 0.1994], ["Ge", 0.875, 0.625, 0.1994], ["Ge", 0.0, 0.25, 0.1595], ["Ge", 0.25, 0.0, 0.1595], ["Ge", 0.0, 0.75, 0.1595], ["Ge", 0.25, 0.5, 0.1595], ["Ge", 0.5, 0.25, 0.1595], ["Ge", 0.75, 0.0, 0.1595], ["Ge", 0.5, 0.75, 0.1595], ["Ge", 0.75, 0.5, 0.1595], ["Ge", 0.125, 0.125, 0.1196], ["Ge", 0.375, 0.375, 0.1196], ["Ge", 0.125, 0.625, 0.1196], ["Ge", 0.375, 0.875, 0.1196], ["Ge", 0.625, 0.125, 0.1196], ["Ge", 0.875, 0.375, 0.1196], ["Ge", 0.625, 0.625, 0.1196], ["Ge", 0.875, 0.875, 0.1196], ["Ge", 0.0038, 0.9971, 0.0788], ["Ge", 0.2496, 0.2532, 0.0771], ["Ge", 0.0017, 0.4988, 0.0803], ["Ge", 0.2511, 0.7512, 0.0769], ["Ge", 0.4899, 0.0075, 0.0807], ["Ge", 0.7493, 0.2549, 0.08], ["Ge", 0.4918, 0.5041, 0.0779], ["Ge", 0.7551, 0.7468, 0.0815], ["Ge", 0.1286, 0.3877, 0.0381], ["Ge", 0.3704, 0.1262, 0.0357], ["Ge", 0.1177, 0.8697, 0.0354], ["Ge", 0.3799, 0.6347, 0.0336], ["Ge", 0.6183, 0.3752, 0.0402], ["Ge", 0.8836, 0.1332, 0.043], ["Ge", 0.6242, 0.8781, 0.0494], ["Ge", 0.8822, 0.6258, 0.0413], ["Ge", 0.0032, 0.2562, 0.0004], ["Ge", 0.27, 0.9714, 0.9969], ["Ge", 0.0007, 0.7302, 0.9938], ["Ge", 0.2165, 0.5389, 0.9956], ["Ge", 0.5288, 0.2263, 0.9975], ["Ge", 0.7333, 0.0178, 0.0135], ["Ge", 0.5431, 0.7544, 0.0012], ["Ge", 0.7351, 0.5181, 0.0052], ["N", 0.724, 0.4606, 0.7166], ["Nb", 0.6311, 0.5566, 0.9214], ["O", 0.4938, 0.5365, 0.9482], ["O", 0.1069, 0.1791, 0.971], ["Nb", 0.5096, 0.8819, 0.4765], ["O", 0.6351, 0.1131, 0.9893], ["Nb", 0.0275, 0.6303, 0.9144], ["N", 0.406, 0.8602, 0.4272], ["N", 0.667, 0.5539, 0.65], ["Nb", 0.608, 0.5655, 0.5987], ["N", 0.94, 0.4928, 0.9107], ["Nb", 0.4522, 0.1947, 0.6593], ["O", 0.4299, 0.9355, 0.5131], ["O", 0.5334, 0.4268, 0.5785], ["O", 0.4391, 0.4908, 0.4834], ["N", 0.374, 0.3865, 0.4198], ["Nb", 0.1884, 0.5248, 0.5554], ["N", 0.3022, 0.9045, 0.7497], ["O", 0.5012, 0.2679, 0.8649], ["Nb", 0.9336, 0.7296, 0.8169], ["O", 0.7151, 0.6929, 0.9077], ["Nb", 0.7191, 0.9876, 0.8152], ["O", 0.3949, 0.876, 0.9906], ["O", 0.2394, 0.2416, 0.4506], ["O", 0.1629, 0.6497, 0.5187], ["Nb", 0.7975, 0.5761, 0.6878], ["Nb", 0.5584, 0.4569, 0.6833], ["Nb", 0.6768, 0.3315, 0.7546], ["O", 0.7191, 0.935, 0.7593], ["Nb", 0.4211, 0.5225, 0.7651], ["N", 0.9007, 0.6679, 0.5028], ["O", 0.185, 0.5966, 0.8984], ["O", 0.6635, 0.648, 0.9875], ["Nb", 0.2739, 0.3042, 0.8501], ["O", 0.6849, 0.133, 0.5127], ["Nb", 0.569, 0.1759, 0.9064], ["O", 0.032, 0.8303, 0.4675], ["O", 0.4148, 0.1851, 0.6068], ["O", 0.7858, 0.6895, 0.7823], ["N", 0.7411, 0.6038, 0.5709], ["N", 0.5211, 0.4148, 0.7405], ["Nb", 0.3453, 0.5662, 0.9158], ["O", 0.8837, 0.0148, 0.4583], ["O", 0.3409, 0.1795, 0.817], ["N", 0.5825, 0.8274, 0.955], ["N", 0.0694, 0.7778, 0.7915], ["Nb", 0.6701, 0.759, 0.7534], ["N", 0.9254, 0.7495, 0.9478], ["O", 0.3422, 0.7425, 0.8278], ["O", 0.3062, 0.6777, 0.7568], ["Nb", 0.8861, 0.5696, 0.5465], ["Nb", 0.4074, 0.7837, 0.7241], ["O", 0.8003, 0.9245, 0.9803], ["O", 0.542, 0.7185, 0.4939], ["O", 0.6985, 0.8944, 0.4849], ["O", 0.2415, 0.1958, 0.8923], ["O", 0.0184, 0.0344, 0.9073], ["Nb", 0.5734, 0.5811, 0.4678], ["Nb", 0.6011, 0.0559, 0.7372], ["N", 0.0095, 0.5627, 0.4429], ["Nb", 0.4995, 0.7338, 0.8424], ["O", 0.2875, 0.4529, 0.7358], ["Nb", 0.5006, 0.4469, 0.8434], ["O", 0.8963, 0.9001, 0.533], ["N", 0.7399, 0.6506, 0.4429], ["N", 0.101, 0.6237, 0.9723], ["O", 0.8408, 0.0882, 0.8389], ["Nb", 0.9594, 0.4621, 0.7654], ["O", 0.738, 0.4641, 0.9576], ["O", 0.6873, 0.428, 0.8916], ["O", 0.2644, 0.6201, 0.5896], ["O", 0.8743, 0.4441, 0.5155], ["O", 0.4933, 0.8383, 0.8813], ["N", 0.2781, 0.3858, 0.5763], ["O", 0.9643, 0.5564, 0.8072], ["N", 0.8596, 0.408, 0.4204], ["N", 0.4109, 0.5231, 0.664], ["O", 0.9006, 0.3143, 0.9685], ["N", 0.6768, 0.1331, 0.7844], ["O", 0.1349, 0.3444, 0.8382], ["O", 0.4018, 0.2705, 0.5169], ["O", 0.8596, 0.8427, 0.4151], ["Nb", 0.8388, 0.5283, 0.4644], ["O", 0.0339, 0.5268, 0.5731], ["Nb", 0.4139, 0.3107, 0.5693], ["N", 0.5265, 0.6666, 0.7425], ["O", 0.3713, 0.7771, 0.6729], ["Nb", 0.8431, 0.3643, 0.92], ["O", 0.7954, 0.9413, 0.9021], ["O", 0.9422, 0.2526, 0.8938], ["O", 0.2294, 0.6922, 0.4414], ["N", 0.5602, 0.3154, 0.6582], ["O", 0.9183, 0.5456, 0.648], ["O", 0.2831, 0.4724, 0.9559], ["N", 0.5581, 0.0278, 0.4461], ["Nb", 0.2926, 0.0616, 0.7754], ["O", 0.3547, 0.7277, 0.9285], ["Nb", 0.5332, 0.1713, 0.815], ["N", 0.7335, 0.1841, 0.9122], ["O", 0.2266, 0.9652, 0.814], ["Nb", 0.1558, 0.1037, 0.9264], ["N", 0.3719, 0.428, 0.8111], ["O", 0.4942, 0.0376, 0.9203], ["O", 0.7534, 0.7276, 0.7076], ["O", 0.5278, 0.0739, 0.6852], ["Nb", 0.4408, 0.879, 0.9339], ["N", 0.5953, 0.0572, 0.8478], ["O", 0.5393, 0.5783, 0.809], ["Nb", 0.3453, 0.6451, 0.6388], ["O", 0.8317, 0.3594, 0.7742], ["O", 0.7227, 0.2149, 0.4384], ["N", 0.4653, 0.0861, 0.7668], ["O", 0.3561, 0.4236, 0.8821], ["O", 0.6731, 0.21, 0.7198], ["O", 0.9772, 0.7102, 0.8682], ["N", 0.109, 0.3692, 0.6819], ["Nb", 0.3287, 0.3614, 0.4784], ["Nb", 0.2047, 0.3208, 0.721], ["Nb", 0.0589, 0.5265, 0.6754], ["Nb", 0.2305, 0.808, 0.7907], ["O", 0.6047, 0.338, 0.8076], ["O", 0.1816, 0.6269, 0.6611], ["O", 0.1983, 0.1599, 0.7476], ["O", 0.0845, 0.3626, 0.7611], ["O", 0.6033, 0.8246, 0.8104], ["O", 0.842, 0.8675, 0.8236], ["O", 0.4884, 0.6769, 0.6061], ["O", 0.5126, 0.263, 0.9487], ["O", 0.5409, 0.8857, 0.727], ["N", 0.2591, 0.9888, 0.9451], ["O", 0.3273, 0.2426, 0.6897], ["N", 0.9621, 0.558, 0.7199], ["O", 0.6828, 0.4668, 0.4817], ["O", 0.5268, 0.5927, 0.4177], ["Nb", 0.7734, 0.8263, 0.9376], ["Nb", 0.0943, 0.6803, 0.4714], ["Nb", 0.865, 0.8464, 0.4896], ["O", 0.2104, 0.4328, 0.5047], ["Nb", 0.71, 0.0775, 0.4688], ["Nb", 0.866, 0.1003, 0.8893], ["N", 0.5026, 0.5932, 0.8786]]}, "structure_after_r2scan": {"lattice_angstrom": [[11.361, 0.0, 0.0], [0.0, 11.361, 0.0], [0.0, 0.0, 35.618]], "sites_fractional": [["Ge", 0.9416, 0.9801, 0.4074], ["Ge", 0.2823, 0.272, 0.4003], ["Ge", 0.988, 0.4899, 0.3958], ["Ge", 0.2901, 0.7802, 0.4027], ["Ge", 0.4935, 0.9812, 0.3997], ["Ge", 0.7726, 0.2946, 0.3985], ["Ge", 0.4634, 0.4869, 0.3885], ["Ge", 0.7621, 0.733, 0.3966], ["Ge", 0.1283, 0.3669, 0.3614], ["Ge", 0.3791, 0.1219, 0.3609], ["Ge", 0.1238, 0.8873, 0.3691], ["Ge", 0.3582, 0.6343, 0.3542], ["Ge", 0.6212, 0.3795, 0.3577], ["Ge", 0.8664, 0.1319, 0.3613], ["Ge", 0.6248, 0.864, 0.3603], ["Ge", 0.8824, 0.6207, 0.3534], ["Ge", 0.0009, 0.2459, 0.3201], ["Ge", 0.2459, 0.0007, 0.3216], ["Ge", 0.0088, 0.7591, 0.3207], ["Ge", 0.2406, 0.4965, 0.3181], ["Ge", 0.5012, 0.2471, 0.3192], ["Ge", 0.7467, 0.9975, 0.3202], ["Ge", 0.4997, 0.7486, 0.3179], ["Ge", 0.7485, 0.4991, 0.3172], ["Ge", 0.125, 0.125, 0.2791], ["Ge", 0.375, 0.375, 0.2791], ["Ge", 0.125, 0.625, 0.2791], ["Ge", 0.375, 0.875, 0.2791], ["Ge", 0.625, 0.125, 0.2791], ["Ge", 0.875, 0.375, 0.2791], ["Ge", 0.625, 0.625, 0.2791], ["Ge", 0.875, 0.875, 0.2791], ["Ge", 0.0, 0.0, 0.2392], ["Ge", 0.25, 0.25, 0.2392], ["Ge", 0.0, 0.5, 0.2392], ["Ge", 0.25, 0.75, 0.2392], ["Ge", 0.5, 0.0, 0.2392], ["Ge", 0.75, 0.25, 0.2392], ["Ge", 0.5, 0.5, 0.2392], ["Ge", 0.75, 0.75, 0.2392], ["Ge", 0.125, 0.375, 0.1994], ["Ge", 0.375, 0.125, 0.1994], ["Ge", 0.125, 0.875, 0.1994], ["Ge", 0.375, 0.625, 0.1994], ["Ge", 0.625, 0.375, 0.1994], ["Ge", 0.875, 0.125, 0.1994], ["Ge", 0.625, 0.875, 0.1994], ["Ge", 0.875, 0.625, 0.1994], ["Ge", 0.0, 0.25, 0.1595], ["Ge", 0.25, 0.0, 0.1595], ["Ge", 0.0, 0.75, 0.1595], ["Ge", 0.25, 0.5, 0.1595], ["Ge", 0.5, 0.25, 0.1595], ["Ge", 0.75, 0.0, 0.1595], ["Ge", 0.5, 0.75, 0.1595], ["Ge", 0.75, 0.5, 0.1595], ["Ge", 0.125, 0.125, 0.1196], ["Ge", 0.375, 0.375, 0.1196], ["Ge", 0.125, 0.625, 0.1196], ["Ge", 0.375, 0.875, 0.1196], ["Ge", 0.625, 0.125, 0.1196], ["Ge", 0.875, 0.375, 0.1196], ["Ge", 0.625, 0.625, 0.1196], ["Ge", 0.875, 0.875, 0.1196], ["Ge", 0.0049, 0.996, 0.0787], ["Ge", 0.2504, 0.2512, 0.0775], ["Ge", 0.0019, 0.4987, 0.08], ["Ge", 0.2525, 0.7492, 0.0767], ["Ge", 0.4922, 0.0045, 0.0807], ["Ge", 0.7518, 0.2525, 0.0802], ["Ge", 0.4923, 0.503, 0.0782], ["Ge", 0.7552, 0.7459, 0.0812], ["Ge", 0.1296, 0.3853, 0.0379], ["Ge", 0.3712, 0.1226, 0.0357], ["Ge", 0.1197, 0.8679, 0.0345], ["Ge", 0.3804, 0.631, 0.0329], ["Ge", 0.6211, 0.3747, 0.0409], ["Ge", 0.8833, 0.1291, 0.0417], ["Ge", 0.6243, 0.8744, 0.0476], ["Ge", 0.8821, 0.625, 0.0399], ["Ge", 0.0063, 0.2527, 0.0007], ["Ge", 0.2759, 0.9656, 0.9969], ["Ge", 0.0045, 0.726, 0.9932], ["Ge", 0.2179, 0.534, 0.9951], ["Ge", 0.5297, 0.2256, 0.0002], ["Ge", 0.7311, 0.0164, 0.0119], ["Ge", 0.5373, 0.7549, 0.9991], ["Ge", 0.7348, 0.5153, 0.0046], ["N", 0.7458, 0.4438, 0.7186], ["Nb", 0.6289, 0.5603, 0.925], ["O", 0.4883, 0.544, 0.9501], ["O", 0.1106, 0.1767, 0.9707], ["Nb", 0.5114, 0.8879, 0.4742], ["O", 0.6338, 0.1135, 0.9877], ["Nb", 0.0279, 0.6228, 0.9141], ["N", 0.4068, 0.8649, 0.425], ["N", 0.6897, 0.5331, 0.6512], ["Nb", 0.6264, 0.5479, 0.5998], ["N", 0.9323, 0.4903, 0.9104], ["Nb", 0.4719, 0.1798, 0.6583], ["O", 0.4363, 0.9437, 0.5115], ["O", 0.5516, 0.4124, 0.5781], ["O", 0.451, 0.4858, 0.4809], ["N", 0.3798, 0.3878, 0.4181], ["Nb", 0.2041, 0.5206, 0.5538], ["N", 0.3206, 0.8898, 0.7485], ["O", 0.5126, 0.2519, 0.8656], ["Nb", 0.9465, 0.7164, 0.8157], ["O", 0.7182, 0.6894, 0.9063], ["Nb", 0.7359, 0.9753, 0.8131], ["O", 0.3994, 0.8691, 0.989], ["O", 0.249, 0.2402, 0.4486], ["O", 0.1656, 0.6448, 0.518], ["Nb", 0.8155, 0.5563, 0.689], ["Nb", 0.5793, 0.4364, 0.6842], ["Nb", 0.7003, 0.3072, 0.7573], ["O", 0.7349, 0.9209, 0.7578], ["Nb", 0.4416, 0.5007, 0.766], ["N", 0.9077, 0.668, 0.5024], ["O", 0.1836, 0.5824, 0.8979], ["O", 0.6648, 0.6439, 0.9839], ["Nb", 0.2969, 0.2944, 0.8499], ["O", 0.6858, 0.1252, 0.5113], ["Nb", 0.571, 0.1797, 0.9113], ["O", 0.035, 0.8309, 0.4658], ["O", 0.4301, 0.1778, 0.6063], ["O", 0.8015, 0.6757, 0.7827], ["N", 0.7588, 0.5851, 0.5713], ["N", 0.5449, 0.3961, 0.742], ["Nb", 0.3443, 0.5613, 0.9154], ["O", 0.8862, 0.0171, 0.4542], ["O", 0.3569, 0.162, 0.8173], ["N", 0.5789, 0.8199, 0.9521], ["N", 0.0843, 0.7601, 0.7903], ["Nb", 0.6848, 0.7429, 0.7532], ["N", 0.9279, 0.7471, 0.9472], ["O", 0.3585, 0.7248, 0.826], ["O", 0.3183, 0.6633, 0.7555], ["Nb", 0.9036, 0.5614, 0.545], ["Nb", 0.4205, 0.7655, 0.7236], ["O", 0.7933, 0.9271, 0.9766], ["O", 0.539, 0.7231, 0.4916], ["O", 0.7002, 0.8938, 0.4791], ["O", 0.2538, 0.191, 0.8933], ["O", 0.0273, 0.0343, 0.9057], ["Nb", 0.5785, 0.5865, 0.4668], ["Nb", 0.6152, 0.0398, 0.7356], ["N", 0.0131, 0.5684, 0.4405], ["Nb", 0.5136, 0.7261, 0.8426], ["O", 0.3135, 0.4382, 0.7348], ["Nb", 0.5261, 0.4419, 0.8479], ["O", 0.8903, 0.9054, 0.5282], ["N", 0.7446, 0.6571, 0.4424], ["N", 0.1023, 0.6183, 0.9713], ["O", 0.8527, 0.0828, 0.8381], ["Nb", 0.984, 0.4439, 0.7656], ["O", 0.7327, 0.4533, 0.9575], ["O", 0.6702, 0.4258, 0.8919], ["O", 0.2845, 0.6156, 0.5877], ["O", 0.8892, 0.44, 0.5129], ["O", 0.4935, 0.8394, 0.8788], ["N", 0.296, 0.3817, 0.5737], ["O", 0.9775, 0.5411, 0.8064], ["N", 0.8623, 0.4136, 0.4187], ["N", 0.44, 0.5083, 0.6617], ["O", 0.9051, 0.3128, 0.9682], ["N", 0.6931, 0.1208, 0.7829], ["O", 0.1596, 0.3383, 0.8377], ["O", 0.4148, 0.2653, 0.5151], ["O", 0.8668, 0.8422, 0.4114], ["Nb", 0.8433, 0.5299, 0.4631], ["O", 0.0501, 0.5163, 0.5721], ["Nb", 0.4291, 0.3, 0.5677], ["N", 0.5411, 0.6493, 0.744], ["O", 0.3852, 0.759, 0.6722], ["Nb", 0.8434, 0.3558, 0.9205], ["O", 0.8038, 0.9358, 0.8995], ["O", 0.9456, 0.2503, 0.8939], ["O", 0.2328, 0.6954, 0.4408], ["N", 0.5843, 0.2963, 0.6581], ["O", 0.9371, 0.518, 0.6488], ["O", 0.2841, 0.4663, 0.9554], ["N", 0.5589, 0.0353, 0.4433], ["Nb", 0.3092, 0.0458, 0.7751], ["O", 0.3511, 0.7259, 0.9254], ["Nb", 0.5484, 0.156, 0.815], ["N", 0.7377, 0.1812, 0.9113], ["O", 0.2421, 0.9471, 0.8129], ["Nb", 0.1632, 0.1025, 0.9267], ["N", 0.4021, 0.4067, 0.8119], ["O", 0.4998, 0.0367, 0.9192], ["O", 0.7681, 0.7093, 0.7081], ["O", 0.5445, 0.0551, 0.6843], ["Nb", 0.4386, 0.8764, 0.9308], ["N", 0.6079, 0.0362, 0.8441], ["O", 0.5624, 0.5642, 0.8124], ["Nb", 0.3646, 0.6291, 0.6373], ["O", 0.86, 0.3328, 0.7719], ["O", 0.7262, 0.2228, 0.4391], ["N", 0.4803, 0.0727, 0.7653], ["O", 0.3737, 0.4185, 0.8827], ["O", 0.6881, 0.1942, 0.7193], ["O", 0.9842, 0.7011, 0.8677], ["N", 0.1292, 0.3463, 0.6823], ["Nb", 0.3402, 0.3569, 0.4767], ["Nb", 0.2262, 0.3044, 0.7214], ["Nb", 0.0773, 0.5045, 0.6756], ["Nb", 0.2458, 0.7909, 0.7896], ["O", 0.6295, 0.3189, 0.8094], ["O", 0.2025, 0.5993, 0.6593], ["O", 0.2162, 0.1432, 0.7463], ["O", 0.1157, 0.3522, 0.7637], ["O", 0.6211, 0.8107, 0.8103], ["O", 0.8618, 0.8598, 0.8212], ["O", 0.5092, 0.6625, 0.606], ["O", 0.5113, 0.2692, 0.9518], ["O", 0.5549, 0.8667, 0.7274], ["N", 0.2651, 0.9844, 0.945], ["O", 0.3544, 0.2327, 0.6905], ["N", 0.9871, 0.5427, 0.7206], ["O", 0.6917, 0.4766, 0.4831], ["O", 0.5317, 0.5977, 0.4167], ["Nb", 0.7773, 0.8226, 0.9357], ["Nb", 0.0976, 0.6819, 0.4705], ["Nb", 0.8657, 0.8428, 0.4858], ["O", 0.2232, 0.4304, 0.5033], ["Nb", 0.7125, 0.0793, 0.4664], ["Nb", 0.873, 0.0956, 0.8885], ["N", 0.5079, 0.5922, 0.8805]]}, "definitions": "The barrier for holes is the channel's valence edge less the insulator's, and that for electrons is the insulator's conduction edge less the channel's. By our own rule, the glass's valence edge passes over one filled level for every 20 anions, which in oxides usually puts it 0.2 to 0.7 eV under the highest, and with nitrogen can put it further. Its conduction edge passes over up to as many empty levels that are spread over fewer than ten atoms.", "run_times": ["r²SCAN and HSE06 on the channel's crystal in our DFT code (8 atoms): 44 s on 16 vCPUs (Intel Xeon).", "melt, quench and vibrations of the glass with PET-MAD, 6 runs (102 atoms): 967 to 1,585 s each on 4 vCPUs (AMD EPYC, Intel Xeon).", "r²SCAN relaxation of the glass in our DFT code, 6 runs (102 atoms): 136 to 446 s each on 16 vCPUs (AMD EPYC).", "levels of the glass in our DFT code, once with HSE06 and twice with dielectric-dependent PBE0, 6 runs (102 atoms): 248 to 392 s each on 16 vCPUs (AMD EPYC).", "melt and quench of the insulator on the channel with PET-MAD, 10 runs (229 atoms): 573 to 1,327 s each on 16 vCPUs (AMD EPYC, Intel Xeon).", "r²SCAN relaxation of the stack in our DFT code, 10 runs (229 atoms): 248 to 500 s each on 16 vCPUs (AMD EPYC)."]}